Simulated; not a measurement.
{"formula": "Ti2RhPt5", "space_group": "Pbam", "property": "Bader charges", "method": {"name": "r²SCAN, with Bader's analysis of the density", "program": "our DFT code", "known_error": "In our tests on over 100 crystals, our DFT code's and VASP's mean charges of an element differed by 0.01 e in the median, and by about 0.3 e at most, in perchlorates, where our DFT code's match a calculation with all the electrons."}, "notes": ["A Bader charge is not an oxidation state: in a salt it's usually smaller, and in an alloy it also counts how the atoms share the space.", "Our own script averages the atoms' charges, and gives any maximum of the density on a bond between two like atoms of a non-metal or metalloid to those atoms.", "Electrons between the atoms, as in an electride, count as an atom's unless the density has a maximum there.", "The values leave out spin–orbit coupling."], "structure": {"cell": {"a": 5.527, "b": 11.058, "c": 3.886}, "sites": [["Ti", "4g", 0.2412, 0.1217, 0], ["Rh", "2b", 0, 0, 0.5], ["Pt", "2d", 0, 0.5, 0.5], ["Pt", "4g", 0.2492, 0.8764, 0], ["Pt", "4h", 0.0032, 0.7505, 0.5]], "relaxed_in": "r²SCAN", "starting_structure": "a calculated one from the Alexandria database"}, "values": {"mean_charges_e": {"Ti": 1.68, "Rh": -0.28, "Pt": -0.62}, "mean_basin_volumes_Å3": {"Ti": 8.8, "Rh": 15.0, "Pt": 17.2}}, "ground_state": {"method": "r²SCAN", "program": "our DFT code", "energy_above_hull_meV_per_atom": 0, "magnetic_order": "none"}, "run_times": {"this_property": ["Our DFT code, r²SCAN single point with Bader charges (16 atoms, 378 k-points): 27 s on 16 vCPUs (Intel Xeon)."]}}